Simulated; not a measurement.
{"formula": "BaTiGeO5", "space_group": "C2/c", "property": "effective masses", "method": {"name": "r²SCAN without spin–orbit coupling or phonons, as the bare bands' conductivity masses, averaged over each edge's carriers at 300 K", "program": "The DFT code and BoltzTraP2 26.3.1", "known_error": "We have no test on bands as narrow as its holes', whose masses depend strongly on the functional, and whose real carriers often hop as small polarons, while in our tests the electrons' masses of 12 semiconductors were 8% off HSE06's."}, "notes": ["A carrier's mass is the harmonic mean over directions.", "The distance to the next band is the least at one k-point, among the states within 0.1 eV of the edge.", "Coordinates of k are in the reciprocal axes of the conventional cell.", "The remaining notes are on the crystal's structure and ground state.", "In a wide-gap oxide of Ti, V, Nb, Ta, Mo or W, the gap in r²SCAN is typically 0 to 15% below the measured edge of absorption, by our tests."], "caution": "Some of these results are doubtful; see the notes after them.", "structure": {"cell": {"a": 6.971, "b": 9.321, "c": 7.29, "beta": 113.1}, "sites": [["Ba", "4e", 0, 0.3322, 0.25], ["Ti", "4a", 0, 0, 0], ["Ge", "4e", 0, 0.6919, 0.25], ["O", "4e", 0, 0.0511, 0.25], ["O", "8f", 0.0903, 0.1993, 0.6025], ["O", "8f", 0.1985, 0.4225, 0.9094]], "relaxed_in": "r²SCAN", "starting_structure": "a calculated one from the Alexandria database"}, "values": {"electron_mass_mₑ": 1.6, "electron_masses_by_direction_mₑ": {"at 4° from c": 0.81, "along b": 2.7, "at 4° from the normal to the bc plane": 4.1}, "electron_density_of_states_mass_mₑ": 1.8, "effective_density_of_conduction_states_at_300_K_per_cm3": 5.9e+19, "conduction_bottom_at": "Γ", "distance_to_the_next_conduction_band_eV": 0.26, "hole_mass_mₑ": 4.0, "hole_masses_by_direction_mₑ": {"at 6° from the normal to the bc plane": 2.4, "at 6° from c": 4.5, "along b": 9.8}, "hole_density_of_states_mass_mₑ": 9.1, "effective_density_of_valence_states_at_300_K_per_cm3": 6.9e+20, "valence_top_at": "near k = (0.43, 0.02, −0.18)", "distance_to_the_next_valence_band_eV": 0.01}, "ground_state": {"method": "r²SCAN", "program": "dft", "energy_above_hull_meV_per_atom": 33, "magnetic_order": "none"}, "notes_on_the_results": {"notes": ["HSE06 puts the valence top near k = (0.5, 0, −0.42), so the holes' masses may differ from these."]}, "run_times": {"this_property": ["r²SCAN single point with band energies, 5 runs (16 atoms, 45 k-points): from 7 s (bands at 88 k-points) to 22 s (bands at 320 k-points) on 16 vCPUs (AMD EPYC), summing to 82 s.", "r²SCAN single point with band energies (16 atoms, 45 k-points, bands at 1 k-point): 10 s on 4 vCPUs (AMD EPYC).", "BoltzTraP2, band interpolation and Boltzmann transport (16 atoms, 9 bands, 605 irreducible k-points): 11 s on 4 vCPUs (AMD EPYC).", "Together these used 23 vCPU-minutes."]}}